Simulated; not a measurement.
{"formula": "Y5Ni2As", "space_group": "I4/mcm", "property": "optical response and colour of a metal", "method": {"name": "r²SCAN", "program": "dft", "known_error": "In our tests on 21 metals, its reflectance near 633 nm missed the measured one by 4 percentage points in the median, but by 19 to 28 in copper, TiN and AuAl₂, and in an earlier test by 38 in VN."}, "notes": ["The spectrum is that of independent particles, without local fields or spin–orbit coupling. The free electrons' damping isn't calculated, but taken as 0.1 eV. The transitions between bands are smeared by 0.1 eV, and their lifetimes, which would smooth peaks and dips, are left out.", "A reflectance is a flat surface's at normal incidence, and the colour is that of its mirror reflection in daylight. They and ε are means over polarisations. The film is free-standing and has that mean ε, and the sunlight is AM1.5G. The sphere is far smaller than the wavelength, and a value for a range is a mean over photon energy.", "The lowest plasmon is taken as the first energy at which ε₁ rises through zero with an ε₂ under 2, or under 5 if that zero is sharp. The strongest peak of energy loss can lie far higher. Over 8 eV ε₁ often grazes zero, so the plasmon can be many eV wide, and another zero could have counted. Its energy hasn't been tested against measurement."], "structure": {"cell": {"a": 7.55, "c": 12.936}, "sites": [["Y", "4c", 0, 0, 0], ["Y", "16l", 0.1589, 0.6589, 0.141], ["Ni", "8h", 0.3703, 0.8703, 0], ["As", "4a", 0, 0, 0.25]], "relaxed_in": "r²SCAN", "starting_structure": "a guess, made by putting other elements into another crystal's structure, and relaxing or resizing it with learned potentials"}, "values": {"unscreened_plasma_energy_of_free_electrons_eV": 2.03, "least_unscreened_plasma_energy_over_polarisations_eV": 1.88, "polarisation_of_plasmon_and_onset": "across c", "lowest_plasmon_eV": 13.81, "interband_onset_eV": null, "reflectance_percent": {"450 nm": 44, "550 nm": 50, "633 nm": 51, "650 nm": 51}, "permittivity_at_633_nm": {"ε1": -0.93, "ε2": 16}, "interband_ε2": {"0.5 eV": 67, "0.75 eV": 44, "1 eV": 34, "1.25 eV": 30, "1.5 eV": 22, "2 eV": 15, "3 eV": 10, "5 eV": 7.9}, "plasmonic_quality_−ε1/ε2_at_633_nm": 0.06, "colour_CIELAB": {"L*": 76, "a*": 0, "b*": 6, "C*": 6}, "sunlight_absorbed_by_an_opaque_piece_percent": 45, "daylight_through_a_10_nm_film_percent": 32, "width_of_hyperbolic_range_eV": 0.0, "absorption_of_a_small_sphere_in_water_um2_per_um3": {"400 to 700 nm": 20, "700 to 1350 nm": 6.0}, "mean_interband_ε2_from_800_to_2500_nm": 37}, "ground_state": {"method": "r²SCAN", "program": "dft", "energy_above_hull_meV_per_atom": 59, "magnetic_order": "none"}, "notes_on_the_results": {"notes": ["The free electrons' plasma energy is 2.03 eV (2.1 across c and 1.9 along c). The plasmon is given for light polarised across c, where the crystal conducts best. That polarisation's ε₁ first rises through zero at 0.34 eV, but with an ε₂ of 78 that is too damped to count as a plasmon. The lowest zero that is sharp, or has little loss, is the plasmon at 13.81 eV.", "For light polarised across c, the ε₂ of the transitions between bands is already over 1 at 0.3 eV, the lowest energy that is looked at, so no onset is given. A clear window, in which it stays under 1 just above the plasmon, is looked for only where the plasmon lies under 5 eV.", "At 633 nm, by axis, ε is −1.8 + 15i across c and 0.91 + 17i along c.", "The absorption of a small sphere of it in water has no strong, clear peak between 0.5 and 5 eV, but rises to 63 μm² per μm³ by 5 eV. The sphere's plasmon needs ε₁ near −3.5 and a small ε₂.", "From 2.40 eV to 3.59 eV, ε₁ is negative for one polarisation and positive for another, and that is the widest of several such stretches. But to count as hyperbolic it has to be larger in size than ε₂ in both, and no such range is 0.05 eV wide. Within that stretch it comes nearest at 2.68 eV, where ε is 1.5 + 12i across c and −2.0 + 9.5i along c."]}, "run_times": {"this_property": ["r²SCAN single point with independent-particle optics (16 atoms, 200 k-points, 100-point k-mesh for the optics, 280 bands, k·p interpolation between the k-points): 4.5 min on 4 vCPUs (Intel Xeon)."]}}